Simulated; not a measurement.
{"defect": "a vacancy of In", "place": "5.4 Å into the In₀.₅Ga₀.₅As from interface 2, the lower As-terminated (001) face of In₀.₅Ga₀.₅As under Al₂O₃", "stack": "Al₂O₃ on As-terminated In₀.₅Ga₀.₅As(001)", "series": ["the In vacancy in a stack of Al₂O₃ on As-terminated In₀.₅Ga₀.₅As(001), by its depth at interface 2, the lower As-terminated (001) face of In₀.₅Ga₀.₅As under Al₂O₃"], "model": "The clean cell has 247 atoms and is 11.8 × 11.7 Å in the plane. It repeats 20 Å of In₀.₅Ga₀.₅As and 12 Å of amorphous Al₂O₃, with no vacuum. The cell is a periodic stack of 20 Å of In₀.₅Ga₀.₅As(001), at its own r²SCAN lattice in the plane, and 12 Å of amorphous Al₂O₃, of about 3.2 g/cm³. The alloy is ordered, with In and Ga in alternate planes that are normal to the interface. The channel's two faces have 13 As–Al and 4 As–H bonds, and 4 As–As between their own atoms. The film has just enough oxygen to close every shell. The learned potentials NEP89 and PET-MAD melted the film and cooled it over about 110 ps, with restraints that kept the faces' chosen bonds, the layers and a small dipole, and kept it from crystallising. It was chosen from several such quenches for a clean gap and a weak field in the channel, in r²SCAN. r²SCAN made and undid 12 defects in it, to let it settle, and relaxed its atoms and its period. A real interface has many local structures, and this is only one model. Its faces' As was allowed to bond to the film's metal but not to O, which sets a large dipole. Seven As atoms there are threefold. In HSE06 the film's bands, and probably its defects' levels with them, lie 1.7 eV lower against the channel than on a cation-terminated (001) face, and the barrier for electrons is 1.1 eV in place of 2.8. Measured barriers are nearer the latter.", "method": "Plane-wave PAW DFT in our DFT code, with waves that fade out about a cutoff of 510 eV and end at 561, the one k-point (¼, ¼, ¼) and 0.01 eV of Gaussian smearing. The meta-GGA r²SCAN and the screened hybrid HSE06 each relaxed all the atoms, at a fixed lattice. The learned potential PET-MAD, which knows no charge, relaxed 70 starts near this site and proposed 32 forms. Rough neutral single points, and then the relaxed states' orbitals, suggested which charges could be stable with the Fermi level between about -0.2 and 1.1 eV on HSE06's scale below. No charge past ±4 was tried, nor past ±2 in a cell that differs from the clean one only by an O atom or an added H. r²SCAN relaxed the likeliest forms, and some that were built by rule, with the charge +3, +2, +1, 0, −1, −2 or −3. In each charge that it held, it also relaxed any new form among the lowest two that another learned potential found from those forms and 32 or more distortions. That search had two rounds, whose starts and forms are counted together, repeats included. The second had more and other distortions, and handed up to twice as many forms to r²SCAN. HSE06 relaxed the lowest of them and further starts, with the charge +3, +2, +1, 0, −1, −2 or −3. Each charge's lowest state was then solved again, in every functional, with a free spin and a search for lower electronic states. A charge counts only if it stays at the defect. Its periodic images are removed by this study's own solution of Komsa and Pasquarello's model, with a Gaussian charge and a fitted dipole between layers of calculated permittivity, lined up at the far atoms. As a check, HSE06 relaxed each state again in a cell of twice the area, without that search. A layer's band edges are calculated apart, in the same functional on a k-mesh, and lined up by the potential at its inner atoms. They are the bulk material's, and lack a thin layer's confinement, though a monolayer's are those of the lone sheet. A crystal's have r²SCAN's shift from spin–orbit coupling, which nothing else has, and a glass's lie in the tails of its bands. No energy has vibrations or temperature.", "known_errors": "Against 10 measured levels of dangling bonds at Si and SiC under SiO₂, HSE06 was 0.58 eV off on average (28% of the gap). That failed our check, as it did no better between like cases than predicting no change. On Si its +1/0 levels were on average 0.31 eV too low (28%), and its 0/−1 levels 0.13 eV too high (12%). On SiC those of a C adatom over a second-layer C, which may not be the measured centre, were 2.01 eV too high (62%). Against 46 measured levels of main-group defects in bulk crystals, placed in the middle of such stacks' channels, HSE06 gave a value for 43, and was 0.13 eV off on average (7% of the gap). That missed our marks, but beat predicting no change between like cases. Against 24 measured levels of transition metals placed likewise, HSE06 was 0.18 eV off on average (13% of the gap). That passed our check. Against 9 measured levels in insulators, which are less surely assigned, HSE06 gave a value for 7, and was 0.54 eV off on average (8% of the insulator's calculated gap), mostly too low. That missed our marks, but beat predicting no change between like cases. Against 36 measured valence offsets at insulators, HSE06 was 0.73 eV off on average (36% of their size), mostly too low. That missed our marks, but beat predicting no change between like cases. HSE06's isotropic hyperfine couplings were a median of 22% from 9 measured ones. That missed our marks, but beat predicting no change between like cases. This stack's HSE06 barrier for holes from In₀.₅Ga₀.₅As into amorphous Al₂O₃, as a mean over its interfaces, is 1.17 eV (44%) over one laboratory's measurement. This stack's HSE06 barrier for electrons from the valence edge of In₀.₅Ga₀.₅As into amorphous Al₂O₃, as a mean over its interfaces, is 1.76 eV (52%) under the median of 2 laboratories' measurements. A 4×4 k-mesh moved r²SCAN's formation energies of seven defects by up to 0.03 eV (about 1%) in a stack on Si that is 12 Å wide, and a Si vacancy's by 0.18 eV (about 5%) in one of 11 Å. The search for forms had one round unless the method says two, and it can miss a lower one, above all in a glass. After one round, a harder search put some charge over 0.1 eV lower in r²SCAN in 18 of 70 random defects, by 0.55 eV on average (19% of those formation energies) and up to 1.3. After two, a third round did so in 8 of 50 others, by 0.47 eV on average (23% of those formation energies) and up to 1.0. A state with fewer than two unpaired electrons had our DFT code's light search for lower electronic states, and its standard one lowered none of 180 such states. In 139 defects, VASP's r²SCAN levels on the same structures differed by 0.02 eV on average (0.8% of the first layer's HSE06 gap).", "notes": ["In HSE06's charge +3, +2 and +1 a neighbouring As has moved into the vacant site and left its own, which makes another defect. So a level between such a charge and another joins two different defects.", "At a level outside the gap of In₀.₅Ga₀.₅As, one of the two charges would in time give its carrier to those bands. It stays at the defect here, since this thin cell's gap is wider or its own atoms hold it."], "conventions": "Edges, levels and orbitals count from each functional's own valence edge of In₀.₅Ga₀.₅As, where that layer comes nearest to the defect. A formation energy has the Fermi level there, and exchanges atoms with tetragonal In. A solid element has its r²SCAN structure, a dense k-mesh, and no spin unless it's Cr, Mn, Fe, Co or Ni. A hybrid's energy for a metal is a doubtful zero, as the program often warned there of an unstable state, and its search lowered Co and Ni by 0.1 to 0.3 eV an atom. Atoms keep their numbers in the clean stack. The near atoms' places count from the defect's centre, with z across the layers. Each is at its periodic image nearest that, so a bond may cross the cell's edge. An IAO charge is an atom's charge in our DFT code's intrinsic atomic orbitals. A distortion includes any shift of whole layers against each other, which so small a cell can exaggerate.", "the_site_in_the_clean_stack_in_HSE06": {"atoms": [{"atom": "In25", "bonds_angstrom": ["As 2.610", "As 2.610", "As 2.639", "As 2.641"], "bond_angles_degrees": [101.3, 109.1, 110.3, 111.8, 112.1, 112.2], "iao_charge": 0.23}], "distances_between_its_neighbours_angstrom": [4.06, 4.28, 4.31, 4.32, 4.36, 4.38]}, "band_edges_eV": {"HSE06": {"In₀.₅Ga₀.₅As": {"valence": 0.0, "conduction": 0.52}, "amorphous Al₂O₃": {"valence": -3.58, "conduction": 1.85}}, "HISS": {"In₀.₅Ga₀.₅As": {"valence": 0.0, "conduction": 0.84}, "amorphous Al₂O₃": {"valence": -4.19, "conduction": 2.32}}, "TASK": {"In₀.₅Ga₀.₅As": {"valence": 0.0, "conduction": 0.83}, "amorphous Al₂O₃": {"valence": -3.32, "conduction": 2.8}}, "r²SCAN": {"In₀.₅Ga₀.₅As": {"valence": 0.0, "conduction": 0.19}, "amorphous Al₂O₃": {"valence": -2.95, "conduction": 1.42}}, "G₀W₀ from HSE06, in the bulk crystal, on HSE06's scale, with no like correction to the defect's levels": {"known_error": "G₀W₀'s edges aren't shown to be better than the hybrids'. It has no vertex terms or vibrations, its gap of Si is 1.41 eV, or 26% over the 1.12 measured at room temperature, and a start from r²SCAN made seven crystals' gaps 6 to 15% narrower.", "In₀.₅Ga₀.₅As": {"valence": -0.53, "conduction": 0.14}}}, "lowest held charges as the Fermi level rises through the gap of In₀.₅Ga₀.₅As": {"HSE06": ["+1", "−1"], "HISS": ["+3", "+1", "−1"], "TASK": ["+1", "−1"], "r²SCAN": ["+1", "−1"]}, "charge_transition_levels": [{"charges": "+3/+2", "eV": {"HSE06": 0.03, "HISS": 0.21, "TASK": -0.35, "r²SCAN": -0.21}, "against In₀.₅Ga₀.₅As": {"in the gap": ["HSE06", "HISS"], "under the valence edge": ["TASK", "r²SCAN"]}, "in_HSE06": {"both_charges_can_be_the_lowest": false, "mass_weighted_distortion_angstrom_root_u": 32.4, "note": "The two charges differ in their bonds, so the distortion and any relaxation energy include that rebonding, which may have a barrier.", "from the edges of In₀.₅Ga₀.₅As, eV": {"over_valence": 0.03, "under_conduction": 0.48}, "from the edges of amorphous Al₂O₃, eV": {"over_valence": 3.62, "under_conduction": 1.82}, "at the fixed atoms of charge +2": {"vertical_level_eV": -0.42, "relaxation_energy_eV": 0.46}, "eV in a cell of twice the area": -0.01}}, {"charges": "+3/+1", "eV": {"HSE06": 0.0, "HISS": 0.16, "TASK": -0.36, "r²SCAN": -0.23}, "against In₀.₅Ga₀.₅As": {"in the gap": ["HSE06", "HISS"], "under the valence edge": ["TASK", "r²SCAN"]}, "in_HSE06": {"both_charges_can_be_the_lowest": true, "mass_weighted_distortion_angstrom_root_u": 35.1, "note": "The two charges differ in their bonds, so the distortion and any relaxation energy include that rebonding, which may have a barrier.", "from the edges of In₀.₅Ga₀.₅As, eV": {"over_valence": 0.0, "under_conduction": 0.52}, "from the edges of amorphous Al₂O₃, eV": {"over_valence": 3.58, "under_conduction": 1.86}, "eV in a cell of twice the area": -0.08}}, {"charges": "+2/+1", "eV": {"HSE06": -0.04, "HISS": 0.11, "TASK": -0.36, "r²SCAN": -0.25}, "against In₀.₅Ga₀.₅As": {"under the valence edge": ["HSE06", "TASK", "r²SCAN"], "in the gap": ["HISS"]}, "in_HSE06": {"both_charges_can_be_the_lowest": false, "note": "The two charges differ in their bonds, so the distortion and any relaxation energy include that rebonding, which may have a barrier.", "from the edges of In₀.₅Ga₀.₅As, eV": {"over_valence": -0.04, "under_conduction": 0.56}, "from the edges of amorphous Al₂O₃, eV": {"over_valence": 3.54, "under_conduction": 1.9}, "at the fixed atoms of charge +2": {"vertical_level_eV": 0.4, "relaxation_energy_eV": 0.44}, "eV in a cell of twice the area": -0.16}}, {"charges": "+1/0", "eV": {"HSE06": 0.49, "HISS": 0.55, "TASK": 0.24, "r²SCAN": 0.17}, "against In₀.₅Ga₀.₅As": {"in the gap": ["HSE06", "HISS", "TASK", "r²SCAN"]}, "in_HSE06": {"both_charges_can_be_the_lowest": false, "mass_weighted_distortion_angstrom_root_u": 33.6, "note": "The two charges differ in their bonds, so the distortion and any relaxation energy include that rebonding, which may have a barrier.", "from the edges of In₀.₅Ga₀.₅As, eV": {"over_valence": 0.49, "under_conduction": 0.03}, "from the edges of amorphous Al₂O₃, eV": {"over_valence": 4.07, "under_conduction": 1.36}, "eV in a cell of twice the area": 0.61}}, {"charges": "+1/−1", "eV": {"HSE06": 0.29, "HISS": 0.39, "TASK": 0.11, "r²SCAN": 0.05}, "against In₀.₅Ga₀.₅As": {"in the gap": ["HSE06", "HISS", "TASK", "r²SCAN"]}, "in_HSE06": {"both_charges_can_be_the_lowest": true, "mass_weighted_distortion_angstrom_root_u": 33.4, "note": "The two charges differ in their bonds, so the distortion and any relaxation energy include that rebonding, which may have a barrier.", "from the edges of In₀.₅Ga₀.₅As, eV": {"over_valence": 0.29, "under_conduction": 0.23}, "from the edges of amorphous Al₂O₃, eV": {"over_valence": 3.87, "under_conduction": 1.57}, "eV in a cell of twice the area": 0.37}}, {"charges": "0/−1", "eV": {"HSE06": 0.08, "HISS": 0.24, "TASK": -0.01, "r²SCAN": -0.07}, "against In₀.₅Ga₀.₅As": {"in the gap": ["HSE06", "HISS"], "under the valence edge": ["TASK", "r²SCAN"]}, "in_HSE06": {"both_charges_can_be_the_lowest": false, "mass_weighted_distortion_angstrom_root_u": 4.5, "from the edges of In₀.₅Ga₀.₅As, eV": {"over_valence": 0.08, "under_conduction": 0.44}, "from the edges of amorphous Al₂O₃, eV": {"over_valence": 3.67, "under_conduction": 1.77}, "at the fixed atoms of charge 0": {"vertical_level_eV": 0.28, "relaxation_energy_eV": 0.2}, "at the fixed atoms of charge −1": {"vertical_level_eV": -0.1, "relaxation_energy_eV": 0.18}, "eV in a cell of twice the area": 0.12}}, {"charges": "−1/−2", "eV": {"HSE06": 1.08, "HISS": 1.27, "TASK": 0.97, "r²SCAN": 0.77}, "against In₀.₅Ga₀.₅As": {"over the conduction edge": ["HSE06", "HISS", "TASK", "r²SCAN"]}, "in_HSE06": {"both_charges_can_be_the_lowest": false, "mass_weighted_distortion_angstrom_root_u": 12.2, "note": "The two charges differ in their bonds, so the distortion and any relaxation energy include that rebonding, which may have a barrier.", "from the edges of In₀.₅Ga₀.₅As, eV": {"over_valence": 1.08, "under_conduction": -0.56}, "from the edges of amorphous Al₂O₃, eV": {"over_valence": 4.67, "under_conduction": 0.77}, "at the fixed atoms of charge −2": {"vertical_level_eV": 0.1, "relaxation_energy_eV": 0.98}, "eV in a cell of twice the area": 1.06}}, {"charges": "−1/−3", "eV": {"HSE06": 0.91, "HISS": 1.12, "TASK": 0.86, "r²SCAN": 0.65}, "against In₀.₅Ga₀.₅As": {"over the conduction edge": ["HSE06", "HISS", "TASK", "r²SCAN"]}, "in_HSE06": {"both_charges_can_be_the_lowest": true, "mass_weighted_distortion_angstrom_root_u": 16.6, "note": "The two charges differ in their bonds, so the distortion and any relaxation energy include that rebonding, which may have a barrier.", "from the edges of In₀.₅Ga₀.₅As, eV": {"over_valence": 0.91, "under_conduction": -0.39}, "from the edges of amorphous Al₂O₃, eV": {"over_valence": 4.49, "under_conduction": 0.94}, "eV in a cell of twice the area": 0.88}}, {"charges": "−2/−3", "eV": {"HSE06": 0.74, "HISS": 0.98, "TASK": 0.74, "r²SCAN": 0.54}, "against In₀.₅Ga₀.₅As": {"over the conduction edge": ["HSE06", "HISS", "r²SCAN"], "in the gap": ["TASK"]}, "in_HSE06": {"both_charges_can_be_the_lowest": false, "mass_weighted_distortion_angstrom_root_u": 5.6, "from the edges of In₀.₅Ga₀.₅As, eV": {"over_valence": 0.74, "under_conduction": -0.22}, "from the edges of amorphous Al₂O₃, eV": {"over_valence": 4.32, "under_conduction": 1.12}, "at the fixed atoms of charge −2": {"vertical_level_eV": 1.15, "relaxation_energy_eV": 0.41}, "at the fixed atoms of charge −3": {"vertical_level_eV": 0.46, "relaxation_energy_eV": 0.27}, "eV in a cell of twice the area": 0.7}}], "U = E(q+1) + E(q−1) − 2E(q), in eV, by q": {"+2": {"HSE06": -0.08, "HISS": -0.1, "TASK": -0.01, "r²SCAN": -0.03}, "+1": {"HSE06": 0.53, "HISS": 0.44, "TASK": 0.6, "r²SCAN": 0.41}, "0": {"HSE06": -0.4, "HISS": -0.31, "TASK": -0.25, "r²SCAN": -0.23}, "−1": {"HSE06": 1.0, "HISS": 1.03, "TASK": 0.98, "r²SCAN": 0.84}, "−2": {"HSE06": -0.35, "HISS": -0.29, "TASK": -0.23, "r²SCAN": -0.24}}, "charge_states": [{"charge": "+3", "formation_energy_eV": {"HSE06": 2.45, "HISS": 2.54, "r²SCAN": 3.18}, "in_HSE06": {"net_spin_moment_mu_B": 0, "atoms": [{"atom": "As19", "bonds_angstrom": {"As22": 2.478, "Ga28": 2.528, "Ga10": 2.548, "In11": 2.652}, "bond_angles_degrees": [100.8, 105.5, 107.2, 109.8, 113.4, 118.4], "iao_charge": -0.01, "iao_charge_in_the_clean_stack": -0.14}, {"atom": "As40", "bonds_angstrom": {"As22": 2.496, "Ga32": 2.516, "Ga46": 2.521, "In43": 2.682}, "bond_angles_degrees": [107.0, 107.4, 108.9, 109.1, 111.2, 113.0], "iao_charge": -0.04, "iao_charge_in_the_clean_stack": -0.17}, {"atom": "As33", "bonds_angstrom": {"As22": 2.487, "Ga42": 2.531, "Ga26": 2.554, "In41": 2.672}, "bond_angles_degrees": [104.9, 106.3, 107.4, 108.8, 111.1, 117.7], "iao_charge": -0.04, "iao_charge_in_the_clean_stack": -0.17}, {"atom": "As22", "bonds_angstrom": {"As19": 2.478, "As33": 2.487, "As40": 2.496}, "bond_angles_degrees": [100.3, 105.4, 107.3], "iao_charge": 0.08, "iao_charge_in_the_clean_stack": -0.16}, {"atom": "In9", "bonds_angstrom": {"As1": 2.541, "As17": 2.597, "As6": 2.603}, "bond_angles_degrees": [101.7, 127.6, 129.9], "iao_charge": 0.38, "iao_charge_in_the_clean_stack": 0.23}, {"atom": "Ga14", "bonds_angstrom": {"As23": 2.441, "As5": 2.465, "As8": 2.484}, "bond_angles_degrees": [92.1, 126.6, 139.8], "iao_charge": 0.26, "iao_charge_in_the_clean_stack": 0.12}, {"atom": "Ga30", "bonds_angstrom": {"As38": 2.41, "As37": 2.418, "As21": 2.448}, "bond_angles_degrees": [114.6, 116.9, 124.6], "iao_charge": 0.24, "iao_charge_in_the_clean_stack": 0.11}], "distances_across_the_defect_angstrom": {"As19–As22": 2.48, "As33–As22": 2.49, "As40–As22": 2.5, "As19–As33": 3.81, "As40–As33": 3.96, "As19–As40": 4.01}, "new_bonds_angstrom": {"As19–As22": 2.48, "As22–As33": 2.49, "As22–As40": 2.5, "Al118–O183": 2.13}, "broken_bonds_angstrom": {"In9–As22": 4.55, "Ga14–As22": 5.0, "As22–Ga30": 4.58}, "largest_move_of_a_host_atom_angstrom": {"within 5 Å": 2.56, "beyond": 0.81}, "included_correction_for_periodic_images_eV": 0.33, "near_atoms_angstrom": {"As22": [0.07, 0.13, -0.08], "As40": [-1.3, -1.3, 1.44], "As19": [1.63, -1.37, -1.29], "As33": [1.66, 1.33, 1.41], "Ga32": [-2.81, -2.77, 0.05], "Ga46": [-2.78, 0.1, 2.93], "In11": [0.17, -2.93, -2.85], "In41": [0.12, 2.88, 2.95], "In43": [0.18, -2.93, 2.97], "Ga10": [2.92, -0.03, -3.03], "Ga26": [3.11, 2.87, -0.02], "Ga28": [3.09, -2.93, 0.06], "Ga42": [3.08, -0.05, 2.98], "Ga30": [-3.17, 3.34, 0.27], "As24": [-1.38, -4.26, -1.22], "As1": [1.16, 0.9, -4.42], "In9": [0.59, 3.17, -3.42], "As37": [-4.24, 1.49, 1.41], "As23": [-4.34, -1.39, -1.5], "As17": [1.7, 4.33, -1.38], "As38": [-1.48, 4.47, 1.56], "Ga14": [-3.58, -0.18, -3.48], "As8": [-2.06, -2.02, -4.15], "As5": [-3.64, 2.1, -4.43], "As21": [-4.16, 4.58, -1.59], "As6": [-0.89, 5.09, -4.37]}}, "change of HSE06's formation energy in a cell of twice the area, eV": 0.09, "higher_forms_without_the_electronic_search": {"HSE06": [{"eV_higher": 0.15, "net_spin_moment_mu_B": 0, "new_bonds_angstrom": {"As19–As22": 2.5, "As19–As33": 2.53, "As19–As40": 2.48, "Al118–O183": 2.03}, "broken_bonds_angstrom": {"Ga10–As19": 4.46, "In11–As19": 4.43, "As19–Ga28": 4.65}}], "r²SCAN": [{"eV_higher": 0.13, "net_spin_moment_mu_B": 0, "new_bonds_angstrom": {"As19–As22": 2.51, "As19–As33": 2.54, "As19–As40": 2.49, "Al118–O183": 1.98, "O167–Al173": 2.12}, "broken_bonds_angstrom": {"Ga10–As19": 4.34, "In11–As19": 4.28, "As19–Ga28": 4.64}}, {"eV_higher": 0.2, "net_spin_moment_mu_B": 0, "new_bonds_angstrom": {"As19–As33": 2.54, "As22–As33": 2.51, "As33–As40": 2.47, "Al118–O183": 2.17}, "broken_bonds_angstrom": {"Ga26–As33": 4.71, "As33–In41": 4.26, "As33–Ga42": 4.66}}, {"eV_higher": 0.38, "net_spin_moment_mu_B": 0, "new_bonds_angstrom": {"As19–As40": 2.51, "As22–As40": 2.56, "As33–As40": 2.5, "Al118–O183": 2.23}, "broken_bonds_angstrom": {"Ga32–As40": 4.47, "As40–In43": 4.35, "As40–Ga46": 4.44}}]}}, {"charge": "+2", "formation_energy_eV": {"HSE06": 2.49, "HISS": 2.74, "r²SCAN": 2.97}, "in_HSE06": {"net_spin_moment_mu_B": 1, "atoms": [{"atom": "As19", "bonds_angstrom": {"As40": 2.482, "As22": 2.504, "As33": 2.535}, "bond_angles_degrees": [103.2, 104.3, 107.0], "iao_charge": 0.11, "iao_charge_in_the_clean_stack": -0.14}, {"atom": "As40", "bonds_angstrom": {"As19": 2.482, "Ga46": 2.505, "Ga32": 2.52, "In43": 2.683}, "bond_angles_degrees": [104.7, 105.4, 107.4, 109.4, 110.8, 118.4], "iao_charge": -0.04, "iao_charge_in_the_clean_stack": -0.17}, {"atom": "As33", "bonds_angstrom": {"As19": 2.535, "Ga42": 2.554, "Ga26": 2.558, "In41": 2.669}, "bond_angles_degrees": [105.5, 107.3, 108.4, 111.6, 111.8, 111.9], "iao_charge": -0.06, "iao_charge_in_the_clean_stack": -0.17}, {"atom": "As22", "bonds_angstrom": {"As19": 2.504, "Ga30": 2.518, "Ga14": 2.566, "In9": 2.719}, "bond_angles_degrees": [105.5, 107.4, 107.9, 109.4, 110.5, 115.9], "iao_charge": -0.05, "iao_charge_in_the_clean_stack": -0.16}, {"atom": "In11", "bonds_angstrom": {"As3": 2.701, "As24": 2.72, "As8": 2.736}, "bond_angles_degrees": [82.7, 91.1, 105.1], "iao_charge": 0.15, "iao_charge_in_the_clean_stack": 0.25}, {"atom": "Ga10", "bonds_angstrom": {"As1": 2.364, "As4": 2.418, "As18": 2.473}, "bond_angles_degrees": [108.5, 124.4, 126.3], "iao_charge": 0.23, "iao_charge_in_the_clean_stack": 0.11}, {"atom": "Ga28", "bonds_angstrom": {"As35": 2.419, "As20": 2.427, "As36": 2.428}, "bond_angles_degrees": [113.1, 118.2, 124.7], "iao_charge": 0.23, "iao_charge_in_the_clean_stack": 0.1}], "distances_across_the_defect_angstrom": {"As19–As40": 2.48, "As19–As22": 2.5, "As19–As33": 2.54, "As40–As33": 3.93, "As40–As22": 3.94, "As33–As22": 4.05}, "new_bonds_angstrom": {"As19–As22": 2.5, "As19–As33": 2.54, "As19–As40": 2.48, "Al118–O183": 2.23}, "broken_bonds_angstrom": {"Ga10–As19": 4.46, "In11–As19": 4.0, "As19–Ga28": 4.65}, "largest_move_of_a_host_atom_angstrom": {"within 5 Å": 2.43, "beyond": 0.3}, "hirshfeld_spins": {"In11": 0.38, "As24": 0.07, "As3": 0.06, "As4": 0.06}, "hyperfine_couplings_MHz": [{"atom": "In11", "isotope": "In-115", "isotropic": 5003.3, "principal_values": [4925.3, 4934.4, 5150.2]}, {"atom": "In15", "isotope": "In-115", "isotropic": 476.8, "principal_values": [465.1, 471.8, 493.5]}, {"atom": "As4", "isotope": "As-75", "isotropic": 339.9, "principal_values": [323.5, 332.5, 363.7]}, {"atom": "As24", "isotope": "As-75", "isotropic": 176.4, "principal_values": [153.3, 157.1, 218.7]}], "localised_orbitals": [{"eV": -0.41, "spin": "up", "filling": 1.0, "share_on_the_near_atoms": 0.48, "largest_shares": {"In11": 0.28, "As4": 0.08, "As24": 0.07, "As3": 0.05}}, {"eV": 0.33, "spin": "down", "filling": 0.0, "share_on_the_near_atoms": 0.46, "largest_shares": {"In11": 0.28, "As3": 0.06, "As24": 0.06, "As4": 0.05}}, {"eV": 1.8, "spin": "up", "filling": 0.0, "share_on_the_near_atoms": 0.42, "largest_shares": {"As19": 0.12, "As22": 0.04, "As40": 0.04, "Ga30": 0.03}}, {"eV": 1.81, "spin": "down", "filling": 0.0, "share_on_the_near_atoms": 0.41, "largest_shares": {"As19": 0.12, "As22": 0.04, "As40": 0.04, "Ga30": 0.03}}], "included_correction_for_periodic_images_eV": 0.16, "near_atoms_angstrom": {"As19": [0.07, -0.07, -0.19], "As40": [-1.43, -1.24, 1.41], "As33": [1.52, 1.37, 1.32], "As22": [-1.44, 1.47, -1.45], "Ga32": [-2.82, -2.8, 0.0], "In43": [0.1, -2.86, 2.91], "Ga46": [-2.88, 0.14, 2.9], "In41": [0.04, 2.94, 2.89], "Ga42": [2.94, -0.04, 2.9], "Ga30": [-2.87, 2.99, -0.04], "In11": [0.43, -2.87, -3.03], "Ga26": [3.07, 2.88, -0.04], "Ga14": [-3.0, 0.1, -2.95], "In9": [0.18, 2.92, -3.07], "As24": [-1.23, -4.13, -1.29], "As1": [1.22, 0.91, -4.38], "Ga10": [3.23, 0.26, -3.32], "Ga28": [3.4, -3.3, 0.22], "As36": [4.39, -1.42, 1.4], "As8": [-1.92, -1.92, -4.05], "As35": [1.7, -4.44, 1.51], "As18": [4.5, 1.57, -1.65], "As4": [3.66, -2.06, -3.85], "As20": [4.45, -4.49, -1.6], "As3": [0.89, -5.18, -4.35]}}, "change of HSE06's formation energy in a cell of twice the area, eV": 0.04, "higher_forms_without_the_electronic_search": {"r²SCAN": [{"eV_higher": 0.26, "net_spin_moment_mu_B": 1, "new_bonds_angstrom": {"As19–As22": 2.49, "As22–As33": 2.5, "As22–As40": 2.51}, "broken_bonds_angstrom": {"In9–As22": 4.51, "Ga14–As22": 4.35, "As22–Ga30": 4.57}}, {"eV_higher": 0.42, "net_spin_moment_mu_B": 1, "new_bonds_angstrom": {"As19–As33": 2.56, "As22–As33": 2.52, "As33–As40": 2.47}, "broken_bonds_angstrom": {"Ga26–As33": 4.65, "As33–In41": 3.64, "As33–Ga42": 4.55}}]}}, {"charge": "+1", "formation_energy_eV": {"HSE06": 2.44, "HISS": 2.85, "r²SCAN": 2.72}, "in_HSE06": {"net_spin_moment_mu_B": 0, "atoms": [{"atom": "As19", "bonds_angstrom": {"As40": 2.486, "As22": 2.492, "As33": 2.526}, "bond_angles_degrees": [104.1, 105.8, 106.7], "iao_charge": 0.11, "iao_charge_in_the_clean_stack": -0.14}, {"atom": "As40", "bonds_angstrom": {"As19": 2.486, "Ga46": 2.497, "Ga32": 2.52, "In43": 2.682}, "bond_angles_degrees": [103.5, 106.6, 106.8, 109.5, 111.6, 117.7], "iao_charge": -0.05, "iao_charge_in_the_clean_stack": -0.17}, {"atom": "As33", "bonds_angstrom": {"As19": 2.526, "Ga42": 2.537, "Ga26": 2.562, "In41": 2.659}, "bond_angles_degrees": [107.5, 107.5, 108.7, 110.3, 110.8, 111.8], "iao_charge": -0.06, "iao_charge_in_the_clean_stack": -0.17}, {"atom": "As22", "bonds_angstrom": {"As19": 2.492, "Ga30": 2.514, "Ga14": 2.542, "In9": 2.726}, "bond_angles_degrees": [105.1, 106.5, 107.3, 108.8, 112.6, 115.9], "iao_charge": -0.05, "iao_charge_in_the_clean_stack": -0.16}, {"atom": "Ga10", "bonds_angstrom": {"As1": 2.37, "As4": 2.407, "As18": 2.465}, "bond_angles_degrees": [110.6, 123.6, 124.9], "iao_charge": 0.21, "iao_charge_in_the_clean_stack": 0.11}, {"atom": "In11", "bonds_angstrom": {"As24": 2.679, "As3": 2.821, "As8": 2.959, "Ga28": 2.964}, "bond_angles_degrees": [77.3, 88.2, 88.6, 104.4, 109.8, 161.5], "iao_charge": 0.16, "iao_charge_in_the_clean_stack": 0.25}, {"atom": "Ga28", "bonds_angstrom": {"As35": 2.492, "As20": 2.494, "As36": 2.574, "In11": 2.964}, "bond_angles_degrees": [97.7, 98.7, 98.8, 110.1, 114.6, 136.9], "iao_charge": 0.06, "iao_charge_in_the_clean_stack": 0.1}], "distances_across_the_defect_angstrom": {"As19–As40": 2.49, "As19–As22": 2.49, "As19–As33": 2.53, "As40–As33": 3.95, "As40–As22": 3.97, "As33–As22": 4.03}, "new_bonds_angstrom": {"In11–Ga28": 2.96, "As19–As22": 2.49, "As19–As33": 2.53, "As19–As40": 2.49}, "broken_bonds_angstrom": {"Ga10–As19": 4.58, "In11–As19": 3.66, "As19–Ga28": 4.21}, "largest_move_of_a_host_atom_angstrom": {"within 5 Å": 2.49, "beyond": 0.32}, "included_correction_for_periodic_images_eV": 0.05, "near_atoms_angstrom": {"As19": [0.01, -0.07, -0.16], "As33": [1.47, 1.36, 1.33], "As40": [-1.48, -1.27, 1.43], "As22": [-1.46, 1.49, -1.43], "In11": [0.7, -2.96, -2.3], "Ga32": [-2.89, -2.83, 0.05], "Ga42": [2.91, -0.1, 2.82], "In43": [0.08, -2.92, 2.87], "In41": [-0.01, 2.9, 2.91], "Ga14": [-2.91, 0.04, -2.93], "Ga46": [-2.96, 0.11, 2.9], "Ga26": [3.04, 2.86, -0.03], "Ga30": [-2.94, 2.97, -0.05], "In9": [0.23, 2.9, -3.04], "Ga28": [2.88, -3.15, -0.3], "As8": [-1.63, -1.95, -3.83], "As36": [4.18, -1.53, 1.22], "As24": [-1.35, -4.26, -1.17], "As1": [1.24, 0.89, -4.39], "Ga10": [3.28, 0.24, -3.36], "As35": [1.68, -4.45, 1.45], "As18": [4.47, 1.54, -1.65], "As4": [3.81, -2.05, -3.91], "As20": [4.47, -4.49, -1.68], "As3": [0.91, -5.08, -4.15]}}, "change of HSE06's formation energy in a cell of twice the area, eV": -0.07, "higher_forms_without_the_electronic_search": {"r²SCAN": [{"eV_higher": 0.24, "net_spin_moment_mu_B": 0, "new_bonds_angstrom": {"As19–As22": 2.49, "As22–As33": 2.5, "As22–As40": 2.52}, "broken_bonds_angstrom": {"As5–Ga14": 2.99, "In9–As22": 4.5, "Ga14–As22": 3.77, "As22–Ga30": 4.6}}, {"eV_higher": 0.37, "net_spin_moment_mu_B": 0, "new_bonds_angstrom": {"As19–As33": 2.54, "As22–As33": 2.51, "As33–As40": 2.47, "In41–Ga42": 3.03}, "broken_bonds_angstrom": {"Ga26–As33": 4.69, "As33–In41": 3.54, "As33–Ga42": 4.07}}, {"eV_higher": 0.46, "net_spin_moment_mu_B": 0, "new_bonds_angstrom": {"As19–As40": 2.51, "As22–As40": 2.57, "Ga32–In43": 2.95, "As33–As40": 2.48}, "broken_bonds_angstrom": {"Ga32–As40": 3.83, "As40–In43": 3.65, "As40–Ga46": 4.44}}, {"eV_higher": 0.51, "net_spin_moment_mu_B": 0, "new_bonds_angstrom": {"As4–As19": 2.51}}]}}, {"charge": "0", "formation_energy_eV": {"HSE06": 2.93, "HISS": 3.4, "r²SCAN": 2.89}, "in_HSE06": {"net_spin_moment_mu_B": 1, "atoms": [{"atom": "As19", "bonds_angstrom": {"As4": 2.493, "Ga10": 2.525, "Ga28": 2.534, "In11": 2.629}, "bond_angles_degrees": [60.2, 106.0, 109.1, 109.6, 122.6, 128.3], "iao_charge": 0.0, "iao_charge_in_the_clean_stack": -0.14}, {"atom": "As40", "bonds_angstrom": {"Ga32": 2.451, "Ga46": 2.472, "In43": 2.688}, "bond_angles_degrees": [100.3, 103.9, 104.2], "iao_charge": -0.13, "iao_charge_in_the_clean_stack": -0.17}, {"atom": "As33", "bonds_angstrom": {"Ga42": 2.453, "Ga26": 2.454, "In41": 2.627}, "bond_angles_degrees": [98.1, 99.4, 103.2], "iao_charge": -0.23, "iao_charge_in_the_clean_stack": -0.17}, {"atom": "As22", "bonds_angstrom": {"Ga14": 2.475, "Ga30": 2.482, "In9": 2.703}, "bond_angles_degrees": [103.1, 104.3, 105.3], "iao_charge": -0.12, "iao_charge_in_the_clean_stack": -0.16}], "distances_across_the_defect_angstrom": {"As40–As22": 3.47, "As40–As33": 3.71, "As33–As22": 3.91, "As19–As33": 4.44, "As19–As22": 4.82, "As19–As40": 4.9}, "new_bonds_angstrom": {"As4–As19": 2.49}, "largest_move_of_a_host_atom_angstrom": {"within 5 Å": 0.96, "beyond": 0.63}, "hirshfeld_spins": {"As40": 0.28, "As22": 0.27, "In43": 0.05, "In9": 0.04}, "hyperfine_couplings_MHz": [{"atom": "As22", "isotope": "As-75", "isotropic": 435.0, "principal_values": [342.3, 345.9, 616.8]}, {"atom": "As40", "isotope": "As-75", "isotropic": 429.9, "principal_values": [335.3, 340.3, 614.1]}, {"atom": "In9", "isotope": "In-115", "isotropic": 90.9, "principal_values": [69.7, 73.8, 129.0]}, {"atom": "In43", "isotope": "In-115", "isotropic": 32.6, "principal_values": [6.4, 9.1, 82.2]}], "localised_orbitals": [{"eV": -0.48, "spin": "up", "filling": 1.0, "share_on_the_near_atoms": 0.44, "largest_shares": {"As22": 0.14, "As40": 0.13, "As33": 0.04, "As6": 0.03}}, {"eV": 0.26, "spin": "down", "filling": 0.0, "share_on_the_near_atoms": 0.63, "largest_shares": {"As40": 0.22, "As22": 0.21, "In43": 0.05, "In9": 0.05}}], "included_correction_for_periodic_images_eV": -0.04, "near_atoms_angstrom": {"As40": [-1.34, -1.1, 1.21], "As33": [1.58, 1.2, 1.18], "As22": [-1.42, 1.26, -1.33], "As19": [2.26, -1.78, -2.04], "In43": [0.13, -2.74, 2.76], "Ga32": [-2.82, -2.73, 0.14], "In41": [0.24, 2.8, 2.78], "Ga46": [-2.8, 0.08, 2.82], "Ga30": [-2.8, 2.89, -0.07], "In9": [0.11, 2.83, -2.91], "Ga42": [3.0, 0.08, 2.84], "Ga14": [-3.02, 0.16, -2.86], "In11": [0.12, -3.06, -2.89], "Ga26": [3.08, 2.87, 0.19], "Ga10": [3.02, 0.41, -3.04], "Ga28": [3.27, -3.06, -0.1], "As24": [-1.37, -4.26, -1.15], "As4": [3.99, -1.77, -3.84]}}, "change of HSE06's formation energy in a cell of twice the area, eV": 0.05, "higher_forms_without_the_electronic_search": {"r²SCAN": [{"eV_higher": 0.4, "net_spin_moment_mu_B": 1, "new_bonds_angstrom": {"In11–Ga28": 2.98, "As19–As22": 2.51, "As19–As33": 2.54, "As19–As40": 2.5}, "broken_bonds_angstrom": {"Ga10–As19": 4.61, "In11–As19": 3.56, "As19–Ga28": 4.06}}, {"eV_higher": 0.59, "net_spin_moment_mu_B": 1, "new_bonds_angstrom": {"As19–As22": 2.48, "As22–As33": 2.51, "As22–As40": 2.52}, "broken_bonds_angstrom": {"As5–Ga14": 2.98, "In9–As22": 4.48, "Ga14–As22": 3.71, "As22–Ga30": 4.07}}, {"eV_higher": 0.65, "net_spin_moment_mu_B": 1, "new_bonds_angstrom": {"As6–Al118": 2.72}}]}}, {"charge": "−1", "formation_energy_eV": {"HSE06": 3.02, "HISS": 3.64, "r²SCAN": 2.82}, "in_HSE06": {"net_spin_moment_mu_B": 0, "atoms": [{"atom": "As19", "bonds_angstrom": {"As4": 2.499, "Ga10": 2.524, "Ga28": 2.548, "In11": 2.629}, "bond_angles_degrees": [60.3, 106.2, 108.6, 109.6, 121.7, 129.6], "iao_charge": -0.01, "iao_charge_in_the_clean_stack": -0.14}, {"atom": "As40", "bonds_angstrom": {"Ga32": 2.437, "Ga46": 2.45, "In43": 2.615}, "bond_angles_degrees": [98.2, 100.2, 102.6], "iao_charge": -0.2, "iao_charge_in_the_clean_stack": -0.17}, {"atom": "As33", "bonds_angstrom": {"Ga42": 2.457, "Ga26": 2.467, "In41": 2.626}, "bond_angles_degrees": [97.9, 99.9, 103.7], "iao_charge": -0.22, "iao_charge_in_the_clean_stack": -0.17}, {"atom": "As22", "bonds_angstrom": {"Ga14": 2.442, "Ga30": 2.467, "In9": 2.633}, "bond_angles_degrees": [100.7, 101.7, 104.4], "iao_charge": -0.18, "iao_charge_in_the_clean_stack": -0.16}], "distances_across_the_defect_angstrom": {"As40–As22": 3.57, "As40–As33": 3.61, "As33–As22": 3.87, "As19–As33": 4.39, "As19–As22": 4.74, "As19–As40": 4.82}, "new_bonds_angstrom": {"As4–As19": 2.5}, "largest_move_of_a_host_atom_angstrom": {"within 5 Å": 0.94, "beyond": 0.64}, "localised_orbitals": [{"eV": -0.05, "spin": "both", "filling": 1.0, "share_on_the_near_atoms": 0.48, "largest_shares": {"As22": 0.15, "As40": 0.14, "In43": 0.04, "As6": 0.04}}], "included_correction_for_periodic_images_eV": 0.03, "near_atoms_angstrom": {"As40": [-1.22, -1.12, 1.25], "As33": [1.57, 1.18, 1.19], "As22": [-1.32, 1.28, -1.38], "As19": [2.26, -1.74, -2.02], "Ga32": [-2.75, -2.72, 0.22], "Ga46": [-2.75, -0.01, 2.81], "In41": [0.22, 2.78, 2.77], "In43": [0.06, -2.79, 2.81], "Ga30": [-2.75, 2.88, -0.14], "Ga14": [-2.97, 0.24, -2.84], "Ga42": [3.0, 0.05, 2.84], "In11": [0.11, -3.0, -2.85], "In9": [0.03, 2.9, -2.96], "Ga26": [3.06, 2.86, 0.18], "Ga10": [3.01, 0.44, -3.04], "Ga28": [3.27, -3.06, -0.08], "As24": [-1.36, -4.26, -1.13], "As4": [3.99, -1.75, -3.83]}}, "change of HSE06's formation energy in a cell of twice the area, eV": 0.09, "higher_forms_without_the_electronic_search": {"r²SCAN": [{"eV_higher": 0.61, "net_spin_moment_mu_B": 0, "new_bonds_angstrom": {"As6–Al118": 2.67}}, {"eV_higher": 1.01, "net_spin_moment_mu_B": 0, "new_bonds_angstrom": {"In9–Ga30": 3.0, "As19–As22": 2.47, "As22–As33": 2.51, "As22–As40": 2.51}, "broken_bonds_angstrom": {"As5–Ga14": 2.96, "In9–As22": 3.84, "Ga14–As22": 3.8, "As22–Ga30": 3.97}}, {"eV_higher": 1.33, "net_spin_moment_mu_B": 0, "new_bonds_angstrom": {"In11–Ga28": 2.87, "As19–As22": 2.48, "As19–As40": 2.5}, "broken_bonds_angstrom": {"As3–In11": 3.12, "As8–In11": 3.06, "Ga10–As19": 4.47, "As19–Ga28": 4.03}}]}}, {"charge": "−2", "formation_energy_eV": {"HSE06": 4.1, "HISS": 4.91, "r²SCAN": 3.59}, "in_HSE06": {"net_spin_moment_mu_B": 1, "atoms": [{"atom": "As19", "bonds_angstrom": {"Ga28": 2.484, "Ga10": 2.531, "In11": 2.615}, "bond_angles_degrees": [104.7, 105.1, 116.7], "iao_charge": -0.03, "iao_charge_in_the_clean_stack": -0.14}, {"atom": "As40", "bonds_angstrom": {"Ga32": 2.449, "Ga46": 2.451, "In43": 2.619}, "bond_angles_degrees": [98.7, 100.3, 102.5], "iao_charge": -0.2, "iao_charge_in_the_clean_stack": -0.17}, {"atom": "As33", "bonds_angstrom": {"Ga42": 2.46, "Ga26": 2.478, "In41": 2.634}, "bond_angles_degrees": [99.5, 100.4, 104.2], "iao_charge": -0.2, "iao_charge_in_the_clean_stack": -0.17}, {"atom": "As22", "bonds_angstrom": {"Ga14": 2.44, "Ga30": 2.464, "In9": 2.646}, "bond_angles_degrees": [100.9, 104.3, 105.5], "iao_charge": -0.2, "iao_charge_in_the_clean_stack": -0.16}], "distances_across_the_defect_angstrom": {"As19–As33": 3.55, "As40–As22": 3.63, "As40–As33": 3.64, "As33–As22": 3.9, "As19–As40": 3.92, "As19–As22": 4.1}, "largest_move_of_a_host_atom_angstrom": {"within 5 Å": 0.47, "beyond": 0.14}, "hirshfeld_spins": {"As19": 0.52, "As4": 0.09}, "hyperfine_couplings_MHz": [{"atom": "As19", "isotope": "As-75", "isotropic": 186.0, "principal_values": [-5.1, -0.8, 563.9]}, {"atom": "As4", "isotope": "As-75", "isotropic": 387.8, "principal_values": [360.4, 366.7, 436.4]}, {"atom": "As33", "isotope": "As-75", "isotropic": 169.5, "principal_values": [159.3, 161.2, 187.9]}, {"atom": "Al218", "isotope": "Al-27", "isotropic": 71.3, "principal_values": [67.7, 68.1, 78.1]}], "localised_orbitals": [{"eV": 0.06, "spin": "up", "filling": 1.0, "share_on_the_near_atoms": 0.59, "largest_shares": {"As40": 0.16, "As22": 0.14, "As19": 0.07, "As33": 0.05}}, {"eV": 0.12, "spin": "down", "filling": 1.0, "share_on_the_near_atoms": 0.52, "largest_shares": {"As22": 0.2, "As40": 0.11, "As6": 0.05, "As21": 0.04}}, {"eV": 0.16, "spin": "up", "filling": 1.0, "share_on_the_near_atoms": 0.46, "largest_shares": {"As19": 0.15, "As22": 0.1, "As20": 0.05, "As33": 0.05}}, {"eV": 1.18, "spin": "down", "filling": 0.0, "share_on_the_near_atoms": 0.61, "largest_shares": {"As19": 0.39, "As4": 0.08}}], "included_correction_for_periodic_images_eV": 0.18, "near_atoms_angstrom": {"As40": [-1.26, -1.19, 1.23], "As33": [1.56, 1.11, 1.19], "As22": [-1.36, 1.31, -1.39], "As19": [1.72, -1.41, -1.31], "In41": [0.19, 2.73, 2.75], "Ga46": [-2.78, -0.05, 2.79], "Ga32": [-2.81, -2.79, 0.2], "In11": [0.09, -2.94, -2.67], "In43": [0.02, -2.85, 2.81], "Ga30": [-2.81, 2.88, -0.17], "Ga26": [3.05, 2.76, 0.09], "Ga14": [-2.98, 0.21, -2.84], "In9": [0.08, 2.85, -2.99], "Ga42": [3.0, 0.01, 2.85], "Ga10": [2.92, -0.02, -3.04], "Ga28": [3.11, -2.99, 0.02], "As24": [-1.45, -4.35, -1.13]}}, "change of HSE06's formation energy in a cell of twice the area, eV": 0.06, "higher_forms_without_the_electronic_search": {"r²SCAN": [{"eV_higher": 0.79, "net_spin_moment_mu_B": 1, "new_bonds_angstrom": {"In9–Ga14": 2.64, "Ga14–Ga30": 2.45, "As19–As22": 2.51, "As22–As33": 2.59, "As22–As40": 2.51}, "broken_bonds_angstrom": {"As5–Ga14": 3.97, "As8–Ga14": 4.45, "In9–As22": 4.17, "Ga14–As23": 3.78, "As22–Ga30": 4.14}}]}}, {"charge": "−3", "formation_energy_eV": {"HSE06": 4.83, "HISS": 5.89, "r²SCAN": 4.13}, "in_HSE06": {"net_spin_moment_mu_B": 0, "atoms": [{"atom": "As19", "bonds_angstrom": {"Ga28": 2.446, "Ga10": 2.479, "In11": 2.594}, "bond_angles_degrees": [94.6, 98.5, 104.6], "iao_charge": -0.18, "iao_charge_in_the_clean_stack": -0.14}, {"atom": "As40", "bonds_angstrom": {"Ga46": 2.444, "Ga32": 2.46, "In43": 2.62}, "bond_angles_degrees": [98.3, 100.8, 103.5], "iao_charge": -0.18, "iao_charge_in_the_clean_stack": -0.17}, {"atom": "As33", "bonds_angstrom": {"Ga42": 2.453, "Ga26": 2.479, "In41": 2.612}, "bond_angles_degrees": [100.8, 102.0, 103.7], "iao_charge": -0.2, "iao_charge_in_the_clean_stack": -0.17}, {"atom": "As22", "bonds_angstrom": {"Ga14": 2.438, "Ga30": 2.456, "In9": 2.65}, "bond_angles_degrees": [101.7, 104.7, 105.3], "iao_charge": -0.2, "iao_charge_in_the_clean_stack": -0.16}], "distances_across_the_defect_angstrom": {"As19–As33": 3.39, "As40–As22": 3.59, "As19–As40": 3.62, "As40–As33": 3.64, "As33–As22": 3.88, "As19–As22": 3.89}, "largest_move_of_a_host_atom_angstrom": {"within 5 Å": 0.45, "beyond": 0.13}, "localised_orbitals": [{"eV": 0.33, "spin": "both", "filling": 1.0, "share_on_the_near_atoms": 0.6, "largest_shares": {"As22": 0.21, "As40": 0.14, "As6": 0.05, "In9": 0.04}}, {"eV": 0.52, "spin": "both", "filling": 1.0, "share_on_the_near_atoms": 0.55, "largest_shares": {"As19": 0.24, "As33": 0.07, "As20": 0.06, "As4": 0.05}}], "included_correction_for_periodic_images_eV": 0.38, "near_atoms_angstrom": {"As40": [-1.3, -1.19, 1.24], "As33": [1.51, 1.13, 1.23], "As19": [1.46, -1.34, -1.1], "As22": [-1.39, 1.3, -1.35], "In41": [0.16, 2.75, 2.77], "Ga46": [-2.82, -0.07, 2.78], "In11": [0.17, -2.97, -2.64], "Ga32": [-2.83, -2.81, 0.18], "In43": [0.01, -2.86, 2.78], "Ga10": [2.75, -0.3, -2.94], "Ga30": [-2.85, 2.88, -0.18], "Ga26": [3.02, 2.72, 0.08], "In9": [0.08, 2.78, -2.99], "Ga14": [-2.97, 0.15, -2.81], "Ga42": [2.97, 0.0, 2.84], "Ga28": [3.01, -2.94, -0.09], "As24": [-1.47, -4.37, -1.15]}}, "change of HSE06's formation energy in a cell of twice the area, eV": 0.03, "higher_forms_without_the_electronic_search": {"r²SCAN": [{"eV_higher": 1.16, "net_spin_moment_mu_B": 0, "new_bonds_angstrom": {"In9–Ga14": 2.69, "Ga14–Ga30": 2.48, "As19–As22": 2.5, "As22–As33": 2.69, "As22–As40": 2.5}, "broken_bonds_angstrom": {"As5–Ga14": 3.8, "As8–Ga14": 4.07, "In9–As22": 3.97, "Ga14–As23": 3.31, "As22–Ga30": 4.0}}]}}], "agreement_of_the_functionals": {"formation_energies_of_one_sign": "7 of 7"}, "levels_in_a_second_code_eV": {"about": "Single points in VASP 6.6.1, at 600 eV in r²SCAN and 450 eV in HSE06, on the same structures, in the lowest of the spins tried and with no test of where the charge lies, with the same correction, and lined up with our DFT code's band edges by the middle of the clean cell's gap.", "r²SCAN": {"+3/+2": -0.22, "+3/+1": -0.23, "+2/+1": -0.23, "+1/0": 0.16, "+1/−1": 0.05, "0/−1": -0.06, "−1/−2": 0.78, "−1/−3": 0.66, "−2/−3": 0.54}}, "run_times": ["r²SCAN relaxation in our DFT code, 60 runs (246 to 247 atoms): 162 to 2,522 s each on 16 vCPUs (AMD EPYC, AMD EPYC 9755, Intel Xeon, Intel Xeon 6975P-C).", "search of the defect's forms with the learned potential PET-MAD, 2 runs (246 atoms): 278 to 351 s each on 16 vCPUs (AMD EPYC, Intel Xeon).", "r²SCAN single point with a search for lower states in our DFT code, 8 runs (246 to 247 atoms): 108 to 567 s each on 32 vCPUs (AMD EPYC, Intel Xeon).", "r²SCAN rough single points on the proposed forms in our DFT code, 8 runs (246 atoms): 158 to 501 s each on 16 vCPUs (AMD EPYC, Intel Xeon).", "relaxations with a learned potential, and not DFT, 14 runs (246 atoms): 4 to 14 s each on one shared H100.", "HSE06 relaxation in our DFT code, 12 runs (246 to 247 atoms): 267 to 1,833 s each on 32 vCPUs (AMD EPYC, Intel Xeon).", "HSE06 single point with a search for lower states in our DFT code (247 atoms): 54 s on one H200.", "HSE06 single point with a search for lower states in our DFT code, 14 runs (246 atoms): 53 to 358 s each on one H100.", "HISS single point with a search for lower states in our DFT code, 7 runs (246 atoms): 75 to 91 s each on one H100.", "HISS single point with a search for lower states in our DFT code (247 atoms): 81 s on one H200.", "TASK single point with a search for lower states in our DFT code, 7 runs (246 atoms): 16 to 24 s each on one H100.", "TASK single point with a search for lower states in our DFT code (247 atoms): 102 s on 32 vCPUs (AMD EPYC).", "r²SCAN relaxation in our DFT code (247 atoms): 17 s on one H100.", "HSE06 relaxation in our DFT code (494 atoms): 60 s on one H200.", "HSE06 relaxation in our DFT code, 7 runs (493 atoms): 62 to 204 s each on one H100."]}